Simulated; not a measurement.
{"subject": "Diffusion of one N adatom on Ir(100)", "series": ["Adatoms on Ir(100), in which the adatom changes", "N adatoms on metals' fcc (100) faces, in which the substrate's metal changes"], "substrate": "The cell has Ir₈₀ and one adatom, in 10.84 × 10.84 Å at 90°, and is 23.2 Å high. It was cut from the fcc crystal (a = 3.834 Å in r²SCAN+rVV10), with close-packed rows along x, and its lowest 32 atoms are held. The clean slab was relaxed in each semilocal method, also from one random shake, which found nothing lower by over 0.02 eV. No other reconstruction was tried, whatever the real face does.", "method": {"r²SCAN+rVV10": "Plane-wave PAW in the DFT code, with a cutoff of 570 eV (the middle of a smooth one), 3 × 3 k-points centred on Γ, Gaussian smearing of 0.15 eV extrapolated to zero, and a dipole correction. Sites and saddles were run without spin, unless a test of each found a lower magnetic state. Each site and saddle is converged to 0.03 eV/Å on DFT's own forces, and each saddle's DFT curvature along its path is negative or nearly zero, unless a doubt says otherwise. Forces had an SCF tolerance of 1e-6 eV an atom, which is looser than the default. Each energy had the default, and the program's search for lower electronic states.", "PBEsol": "Converged in the same way at its own lattice constant (-0.1%), with a cutoff of 510 eV. Its points began at r²SCAN+rVV10's, and it had no search of its own for other sites or paths.", "RPBE": "Converged in the same way at its own lattice constant (+1.4%), with a cutoff of 510 eV. r²SCAN+rVV10's points didn't give its barriers, so it had a search of its own, from those paths.", "search": "The learned potential PET-MAD-S v1.6.0, corrected to this case's 10 r²SCAN+rVV10 points, proposed the structures. From 5 unlike places it found 3 sites and traced 2 paths between sites. Exchange with the surface's atoms isn't covered. Every energy here is DFT's, but which sites a saddle joins, and the stability of each point in other directions, rest on that corrected potential.", "left_out": "The energies have no zero-point or thermal part, and no spin–orbit coupling. The cell is neutral, and the surface has no defects but those named."}, "known_errors": ["Against 87 measured barriers on flat faces, mostly of metals, r²SCAN+rVV10's median error is 26% (0.08 eV), more often too high than too low, which misses our mark of 20%. Between cases that share an adatom or a substrate and differ by over 0.1 eV, it has the right order in 169 of 186 pairs, with a mean error of 47% of the mean difference. The measurements have errors too, and those of different laboratories sometimes differ severalfold. On the 67 that all three have, the median errors are 25% in r²SCAN+rVV10, 26% in PBEsol and 19% in RPBE.", "Against 26 measured adsorption energies of metal atoms, nearly all on metals, r²SCAN+rVV10's median error is 26% (0.53 eV; always guessing the measured median gives 15%), and it binds too strongly in 21. That misses our mark of 10%.", "A harder search from other starts, begun on another potential, was made for 24 random cases of this sort. It changed none of 31 barriers by over 0.03 eV, and 2 more had a value in only one of the searches. Rearranged structures are only met by chance, and it met one over 0.1 eV below the usual search's lowest in 1 of those cases. In one its lowest site was 1.6 eV (20%) higher.", "In 15 random cases on flat metals, two more layers with a finer k-mesh and more vacuum changed barriers by a mean of 0.01 eV (2% of their mean size) and at most 0.03 eV, and adsorption energies by a mean of 0.04 eV (1% or less of their mean size) and at most 0.14 eV. In 1 case the larger cell gave no barrier. In one more the two cells' lowest sites were unlike structures, 2.8 eV apart.", "In 11 random cases on flat metals, a wider cell changed barriers by a mean of 0.01 eV (3% of their mean size) and at most 0.07 eV, and adsorption energies by a mean of 0.04 eV (1% of their mean size) and at most 0.11 eV. In one more the two cells' lowest sites were unlike structures, 1.1 eV apart."], "meanings": "An adsorption energy is from the clean slab and the free atom, and is negative where the atom binds. A barrier for hopping is the highest saddle on the lowest route that was found from the adatom's lowest site to a copy of it, less that site's energy. A structure counts as rearranged, and not as a site, if an atom of the slab has left its place, or if the adatom lies over 2 Å below where it would touch the slab from above (by covalent radii).", "energies_eV": {"barrier for hopping, in the easiest direction": {"r²SCAN+rVV10": 0.218, "PBEsol": 0.282, "RPBE": 0.173}, "adsorption energy": {"r²SCAN+rVV10": -5.081, "PBEsol": -5.858, "RPBE": -4.868}}, "agreement_between_methods": ["The barrier for hopping spans 0.109 eV among these 3 methods, or 49% of their mean size.", "The adsorption energy spans 0.990 eV among these 3 methods, or 19% of their mean size.", "They agree on the sign of each energy that more than one of them gives."], "rates_per_second": {"about": "At 25, 100, 250 and 400 °C, for crossing one copy of that saddle from the site that its barrier counts from, by transition-state theory with no tunnelling or recrossing. Every method takes r²SCAN+rVV10's prefactors, which treat the adatom alone, on a held slab, as a quantum harmonic oscillator. The prefactors haven't been checked against measurements, and an error of 0.1 eV in a barrier changes a rate 49-fold at 25 °C and 5.6-fold at 400 °C.", "hopping, in the easiest direction": {"prefactor": "2.3e12, 2.5e12, 2.7e12, 2.8e12 (from vibrations of 7.7, 7.7 and 12.6 THz at the site, and 14.2 and 17.9 THz across the saddle)", "note": "The barrier is under 3 kT from 400 °C in RPBE. The motion is then no longer by separate hops, and the rate is only a scale.", "r²SCAN+rVV10": "4.8e8, 2.9e9, 2.1e10, 6.5e10", "PBEsol": "4.0e7, 3.9e8, 5.2e9, 2.2e10", "RPBE": "2.8e9, 1.2e10, 5.8e10, 1.4e11", "fastest_over_slowest": "70, 30, 11, 6.5"}}, "routes_in_r²SCAN+rVV10": {"barrier for hopping, in the easiest direction": "Routes of this height span the whole plane. On the corrected potential one of them has 2 moves, of 1.4 and 1.4 Å, and advances by (0.0, -2.7) Å."}, "sites_and_saddles_in_r²SCAN+rVV10": {"lowest site": {"place": "a fourfold hollow", "nearest_neighbours_A": "4 Ir at 2.09", "height_over_the_clean_slab's_outermost_atom_A": 0.93, "most_displaced_atom_of_the_slab": "Ir, by 0.08 Å", "adatom's_Bader_charge_e": -0.86, "adatom's_Hirshfeld_moment_muB": 0.0, "change_in_the_work_function_eV": -0.01, "atoms_around_the_adatom_A": "N 0.00 0.00 0.00; Ir 1.34 1.34 -0.87; Ir -1.34 1.34 -0.87; Ir 1.34 -1.34 -0.87; Ir -1.34 -1.34 -0.87; Ir 0.00 0.00 -2.81; Ir 2.72 0.00 -2.74; Ir 0.00 2.72 -2.74; Ir 0.00 -2.72 -2.74; Ir -2.72 0.00 -2.74"}, "saddle of the hop": {"energy_over_the_lowest_site_eV": 0.218, "place": "0.7 Å from a bridge", "nearest_neighbours_A": "2 Ir at 1.87", "height_over_the_clean_slab's_outermost_atom_A": 1.2, "most_displaced_atom_of_the_slab": "Ir, by 0.13 Å", "adatom's_Bader_charge_e": -0.72, "adatom's_Hirshfeld_moment_muB": 0.0, "change_in_the_work_function_eV": 0.04, "adatom's_rough_share_of_the_motion_along_the_path": 0.94, "atoms_around_the_adatom_A": "N 0.00 0.00 0.00; Ir 1.39 0.65 -1.07; Ir -1.40 0.65 -1.07; Ir 1.36 -2.10 -1.19; Ir -1.36 -2.10 -1.19; Ir 0.00 -0.71 -3.02; Ir 0.00 2.03 -3.02; Ir -1.36 3.37 -1.20; Ir 1.36 3.37 -1.20; Ir 2.71 -0.69 -2.99; Ir -2.71 -0.69 -2.99"}, "other site 1": {"energy_over_the_lowest_site_eV": 0.088, "place": "a bridge", "nearest_neighbours_A": "2 Ir at 1.83", "height_over_the_clean_slab's_outermost_atom_A": 1.26, "most_displaced_atom_of_the_slab": "Ir, by 0.19 Å", "adatom's_Bader_charge_e": -0.69, "adatom's_Hirshfeld_moment_muB": 0.0, "change_in_the_work_function_eV": 0.04, "atoms_around_the_adatom_A": "N 0.00 0.00 0.00; Ir 1.46 0.00 -1.10; Ir -1.46 0.00 -1.10; Ir 1.36 2.75 -1.26; Ir -1.36 2.75 -1.26; Ir -1.36 -2.75 -1.26; Ir 1.36 -2.75 -1.26; Ir 0.00 1.36 -3.05; Ir 0.00 -1.36 -3.05"}}, "in_the_other_searches": {"RPBE": {"lowest site": {"place": "a bridge", "nearest_neighbours_A": "2 Ir at 1.85", "size_of_the_adatom's_moment_muB": 0.0}, "saddle of the easiest hop": {"place": "0.6 Å from a fourfold hollow", "nearest_neighbours_A": "2 Ir at 1.91", "size_of_the_adatom's_moment_muB": 0.0}}}, "clean_surface": {"work_function_eV": {"r²SCAN+rVV10": 5.73, "PBEsol": 5.68, "RPBE": 5.4}, "top_layer's_d_band_centre_from_the_Fermi_level_eV": {"r²SCAN+rVV10": {"Ir": -2.19}}}, "free_atom": {"moment_muB": {"r²SCAN+rVV10": 3.0, "PBEsol": 3.0, "RPBE": 3.0}}, "run_times": ["r²SCAN+rVV10 relaxation of a bulk metal in the DFT code (1 atoms): 12 s on 8 vCPUs (AMD EPYC).", "r²SCAN+rVV10 relaxation of a clean slab (80 atoms): 676 s on 16 vCPUs (AMD EPYC).", "search for sites and paths on the learned potential PET-MAD-S v1.6.0 (81 atoms): 85 s on 8 vCPUs (Intel Xeon).", "r²SCAN+rVV10 single points that steer the search in the DFT code (81 atoms): 189 s on 16 vCPUs (AMD EPYC).", "search for sites and paths on the learned potential PET-MAD-S v1.6.0, corrected to the DFT points so far, 5 runs (81 atoms): 140 to 273 s each on 8 vCPUs (AMD EPYC).", "r²SCAN+rVV10 points that settle a minimum, and its search for lower states, in the DFT code, 2 runs (81 atoms): 1,010 to 1,489 s each on 16 vCPUs (AMD EPYC, Intel Xeon).", "r²SCAN+rVV10 points that settle a saddle, and its search for lower states, in the DFT code (81 atoms): 3,034 s on 16 vCPUs (Intel Xeon).", "r²SCAN+rVV10 single point of a clean slab, with the search for lower states, in the DFT code (80 atoms): 773 s on 16 vCPUs (AMD EPYC).", "r²SCAN+rVV10 states of a free atom in the DFT code (1 atoms): 46 s on 8 vCPUs (AMD EPYC).", "r²SCAN+rVV10 single points for the adatom's vibrations in the DFT code, 2 runs (81 atoms): 570 to 844 s each on 16 vCPUs (AMD EPYC 9755, Intel Xeon 6975P-C).", "PBEsol relaxation of a bulk metal in the DFT code (1 atoms): 8 s on 8 vCPUs (AMD EPYC).", "PBEsol relaxation of a clean slab, 2 runs (80 atoms): 42 to 250 s each on 16 vCPUs (AMD EPYC).", "PBEsol single point of a clean slab, with the search for lower states, in the DFT code (80 atoms): 619 s on 16 vCPUs (Intel Xeon 6975P-C).", "PBEsol states of a free atom in the DFT code (1 atoms): 15 s on 8 vCPUs (AMD EPYC).", "PBEsol points that settle a minimum, and its search for lower states, in the DFT code, 2 runs (81 atoms): 505 to 728 s each on 16 vCPUs (AMD EPYC, Intel Xeon).", "PBEsol points that settle a saddle, and its search for lower states, in the DFT code (81 atoms): 600 s on 16 vCPUs (Intel Xeon).", "RPBE relaxation of a bulk metal in the DFT code (1 atoms): 9 s on 8 vCPUs (AMD EPYC).", "RPBE relaxation of a clean slab, 2 runs (80 atoms): 30 to 284 s each on 16 vCPUs (AMD EPYC).", "RPBE single point of a clean slab, with the search for lower states, in the DFT code (80 atoms): 681 s on 16 vCPUs (Intel Xeon 6975P-C).", "RPBE states of a free atom in the DFT code (1 atoms): 16 s on 8 vCPUs (AMD EPYC).", "RPBE points that settle a minimum, and its search for lower states, in the DFT code, 2 runs (81 atoms): 563 to 711 s each on 16 vCPUs (AMD EPYC, Intel Xeon).", "RPBE points that settle a saddle, and its search for lower states, in the DFT code (81 atoms): 552 s on 16 vCPUs (AMD EPYC).", "RPBE single points that steer the search in the DFT code (81 atoms): 71 s on 16 vCPUs (AMD EPYC 9755)."]}